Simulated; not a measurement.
{"formula": "CaY5Zn6", "space_group": "Cmmm", "property": "orbital make-up of the electronic states", "method": {"name": "r²SCAN, with Löwdin's projections of the states", "program": "our DFT code", "known_error": "In our tests on 61 crystals, our DFT code and VASP agreed within 0.05 eV on a centre and 1 point on a share nine times in ten, but another choice of orbitals often changes a share by 10 to 60% of itself, and typically moves a centre by 0.1 eV, or by 0.3 for an early metal's d and 0.7 for a metal's p."}, "notes": ["Our DFT code projects the states on free atoms' orbitals, made orthogonal by Löwdin's method, and our own script averages over energy, so counts and shares are approximate.", "A shell's centre is the mean energy of the middle 80% of its filled states, over all its element's atoms, and its marks are the means around their 10% and 90% points. Its count includes its share of the bonds, so a formally empty shell has one too.", "In our tests against measurement (in arXiv:1505.05245 and arXiv:2007.11150), r²SCAN put the d states of Zn and Cd 1.6 to 3.2 eV too high.", "Energies are from the Fermi level, and states are counted down to −17 eV. A shell may have gaps between its marks, so its centre is a mean and needn't be a level. Weight in a distant band can pull a mark far out, and the centre too.", "Densities of states are of both spins, and are converged to about 5%, except beside narrow peaks and in dips. Those at the Fermi level are averaged over about 0.1 eV, so beside a steep edge they take in its tail.", "The rest of the states lies in shells that aren't named, such as most elements' outer s, or in no orbital, as between the atoms. Most metals' empty p shells aren't projected on, so their neighbours' counts and shares take in part of that weight.", "The empty d shell of Ca is projected on for the shares, and not for the counts.", "The d shells of Ca and Y are wide enough to take in part of the neighbours' states, so their weight in the filled states and at the Fermi level can be too high."], "structure": {"cell": {"a": 5.069, "b": 15.183, "c": 7.121}, "sites": [["Ca", "2a", 0, 0, 0], ["Y", "2d", 0, 0, 0.5], ["Y", "4i", 0, 0.3356, 0], ["Y", "4j", 0, 0.3336, 0.5], ["Zn", "4l", 0, 0.5, 0.2613], ["Zn", "8n", 0, 0.1698, 0.2522]], "relaxed_in": "r²SCAN", "starting_structure": "a calculated one from the Alexandria database"}, "values": {"filled_shells": {"Y 4d": {"electrons_per_atom": 2.6, "centre_eV": -1.71, "lower_mark_eV": -4.6, "upper_mark_eV": -0.2}, "Zn 3d": {"electrons_per_atom": 9.9, "centre_eV": -7.19, "lower_mark_eV": -7.3, "upper_mark_eV": -7.1}}, "states_at_the_fermi_level_per_eV_per_atom": 0.71, "mean_states_per_eV_per_atom_in_ranges_from_the_fermi_level": {"−1.5 to 0 eV": 0.69, "−0.3 to 0 eV": 0.74, "0 to 0.3 eV": 0.75, "0 to 1.5 eV": 0.58}, "shares_at_the_fermi_level_percent": {"Y 4d": 65, "Ca 3d": 5, "Zn 3d": 1, "the rest": 28}, "states_at_the_fermi_level_per_eV_per_atom_of_its_element": {"Ca 3d": 0.46, "Y 4d": 1.12, "Zn 3d": 0.014}}, "ground_state": {"method": "r²SCAN", "program": "our DFT code", "energy_above_hull_meV_per_atom": 6, "magnetic_order": "none"}, "notes_on_the_results": {"notes": ["Within 1.5 eV of the Fermi level the density of states, per eV and atom and averaged over about 0.1 eV, is highest (0.96) at the upper end of that range. Within 1.5 eV of the Fermi level it is lowest (0.30) at +1.05 eV."]}, "run_times": {"this_property": ["Our DFT code, r²SCAN single point with density of states, 2 runs (12 atoms, 320 k-points, 1,764-point k-mesh for the density of states): 41 to 47 s each on 16 vCPUs (AMD EPYC).", "Of these, the runs added for the analysis of the shells (methods run: r²SCAN) used 11 vCPU-minutes.", "Of these, the runs added for the analysis of the Fermi level (methods run: r²SCAN) used 13 vCPU-minutes.", "A calculation may also rest on runs that weren't added for it."]}}